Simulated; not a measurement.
{"formula": "CuBS0.5Se1.5", "space_group": "I-42d", "property": "random alloy", "of": {"alloy": "CuB(S1-xSex)2", "x": 0.75}, "method": {"name": "r²SCAN on a special quasirandom cell of 128 atoms, at 0 K and without the entropy of mixing; the gap is HSE06's without spin–orbit coupling, self-consistent on one k-point, plus what a dense mesh adds in the end members, and with degenerate band edges averaged", "program": "The DFT code, and icet 4.0 for the arrangement", "known_error": "In our tests on 14 alloys of tetrahedral semiconductors, the gap (with spin–orbit coupling, where that was calculated) was on average 0.2 eV narrower than the measured one (mostly at low temperature); outside the nitrides the bowing was on average 0.1 eV off, and usually too small; and six alloys' interaction parameters lay on average 0.03 eV from those fitted to phase diagrams, usually above."}, "notes": ["A point with no name holds a band edge of an end member, and in the alloy may lie on a valley's slope.", "The gap with spin–orbit coupling is HSE06's, less the 0.02 eV that the coupling takes from the end members' gaps in r²SCAN, in proportion.", "The distances are means over each shared site's 4 nearest atoms.", "Coordinates of k are in the reciprocal axes of the conventional cell."], "values": {"band_gap_eV": 2.39, "band_gap_with_spin_orbit_eV": 2.37, "gap_type": "direct", "valence_top_at": "Γ", "conduction_bottom_at": "Γ", "gaps_to_the_conduction_edge_at_other_points_eV": {"near k = (0.23, 0, 1)": 2.65, "near k = (0.63, 0, 0)": 2.78}, "bowing_at_this_x_eV": 0.5, "end_members_gaps_in_this_structure_eV": {"CuBS2": 2.76, "CuBSe2": 2.39}, "mixing_energy_meV_per_atom": 9.6, "interaction_parameter_eV_per_shared_site": 0.103, "formation_energy_eV_per_atom": -0.241, "density_g_per_cm3": 5.37, "volume_Å3_per_atom": 16.15, "volume_above_vegards_law_percent": 0.0, "mean_nearest_neighbour_distances_Å": {"Cu–S": 2.28, "Cu–Se": 2.38, "B–S": 1.96, "B–Se": 2.08}}, "structure": {"cell": {"a": 5.215, "c": 9.502}, "sites": [["Cu", "4a", 0, 0, 0], ["B", "4b", 0, 0, 0.5], [{"S": 0.25, "Se": 0.75}, "8d", 0.2981, 0.25, 0.125]], "relaxed_in": "r²SCAN", "starting_structure": "one between the relaxed CuBS2 and CuBSe2, both begun in the structure of CuBS2, which is a calculated one from the Materials Project"}, "ground_state": {"method": "r²SCAN", "program": "dft", "energy_above_hull_meV_per_atom": 47}, "notes_on_the_results": {"notes": ["Among measured and predicted phases the hull is of Cu3BSe4 (I-42m), BS (C2/m) and BSe (C2/m), and lies 37 meV per atom below the end members in this structure, from which the mixing energy is taken.", "The structure is the supercell's average, in CuBS2's symmetry, and the atoms lie up to 0.21 Å from its sites. A learned potential took the relaxation's first steps, and DFT finished it.", "The formation energy is relative to fcc Cu, α-rhombohedral B, trigonal Se and orthorhombic S₈."]}, "run_times": {"this_property": ["r²SCAN single point, 2 runs (8 atoms): 6 s (75 k-points, spin-polarised) and 7 s (400 k-points) on 4 vCPUs (AMD EPYC).", "r²SCAN relaxation (8 atoms, 75 k-points, 5 steps): 6 s on 4 vCPUs (AMD EPYC).", "r²SCAN single point with band energies, 2 runs (8 atoms, 75 k-points): 5 s (bands at 3 k-points) and 8 s (bands at 61 k-points) on 4 vCPUs (AMD EPYC).", "The learned potential PET-MAD, first guess at the structure, which DFT may not use (8 atoms): 13 s on 4 vCPUs (AMD EPYC).", "r²SCAN single point, 4 runs (8 atoms): from 7 s (128 k-points) to 11 s (288 k-points) on 4 vCPUs (AMD EPYC), summing to 37 s.", "r²SCAN relaxation (8 atoms, 75 k-points, 5 steps): 10 s on 4 vCPUs (AMD EPYC).", "r²SCAN relaxation (128 atoms, 2×2×2 k-mesh, 4 steps): 2.1 min on 16 vCPUs (AMD EPYC).", "r²SCAN single point with band energies, 4 runs (8 atoms): from 5 s (16 k-points, bands at 4 k-points) to 10 s (75 k-points, bands at 61 k-points) on 4 vCPUs (AMD EPYC), summing to 30 s.", "r²SCAN single point with band energies (128 atoms, 1 k-point, bands at 9 k-points): 2.1 min on 16 vCPUs (AMD EPYC).", "The learned potential PET-MAD, relaxations of the shaken end members, with the choice of their supercell (128 atoms): 48 s on 4 vCPUs (AMD EPYC).", "HSE06 single point with band energies, 4 runs (8 atoms, bands at 4 k-points): from 11 s (16 k-points) to 21 s (75 k-points) on 16 vCPUs (AMD EPYC), summing to 63 s.", "icet and the learned potential PET-MAD, search for a special quasirandom structure, and its relaxation to start DFT from (128 atoms): 95 s on 4 vCPUs (AMD EPYC).", "r²SCAN+SOC single point with band energies, 2 runs (8 atoms, 16 k-points, bands at 4 k-points): 8 to 13 s each on 4 vCPUs (AMD EPYC).", "HSE06 single point with unfolded bands (128 atoms, 1 k-point, bands at 3 k-points): 45 min on 32 vCPUs (AMD EPYC).", "Together these used 25 vCPU-hours.", "Its runs, timed or not, include those on its pure end members."]}}